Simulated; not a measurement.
{"formula": "NaBrO2", "space_group": "P2_1/c", "property": "band gap", "method": {"name": "HSE06, without phonons or spin–orbit coupling, but for the values that name the coupling", "program": "dft", "known_error": "In our tests on 150 semiconductors to which it gave 1 to 4 eV, HSE06 missed the measured gap by 0.3 eV on average, and was up to about 1 eV too narrow in ionic ones."}, "notes": ["HSE06's band edges were sought on its k-mesh, at points where the ground state's bands lie at or near their edges, and where its own levels pointed to a narrower gap. So a place that symmetry doesn't fix is usually taken from those bands, and is only rough.", "Coordinates of k are in the reciprocal axes of the conventional cell."], "caution": "The crystal's structure or ground state is in some doubt; see the notes after the results.", "structure": {"cell": {"a": 4.334, "b": 11.197, "c": 6.324, "beta": 118.03}, "sites": [["Na", "4e", 0.1144, 0.1543, 0.1085], ["Br", "4e", 0.3721, 0.08, 0.701], ["O", "4e", 0.216, 0.5441, 0.7623], ["O", "4e", 0.4566, 0.1954, 0.9062]], "relaxed_in": "r²SCAN", "starting_structure": "a calculated one from the Materials Project"}, "values": {"band_gap_eV": 3.64, "gap_type": "indirect", "valence_top_at": "near k = (0.12, 0, −0.01)", "conduction_bottom_at": "near k = (0.47, 0, −0.54)", "least_direct_gap_eV": 3.68, "least_direct_gap_at": "near k = (0.51, 0, −0.39)", "band_gap_with_spin_orbit_eV": 3.64}, "ground_state": {"method": "r²SCAN", "program": "dft", "energy_above_hull_meV_per_atom": 331, "band_gap_eV": 2.46, "magnetic_order": "none"}, "notes_on_the_results": {"notes": ["Spin–orbit coupling doesn't change the gap in r²SCAN on this structure, and so is taken not to change HSE06's.", "The remaining notes are on the crystal's structure and ground state.", "Learned potentials relaxed some other structures of this formula and put them higher, and DFT didn't calculate them, so one may still be lower."]}, "run_times": {"this_property": ["HSE06 single point with band energies (16 atoms, 30 k-points, bands at 10 k-points): 16 s on 16 vCPUs (AMD EPYC).", "r²SCAN+SOC single point with band energies (16 atoms, 30 k-points, with a search for the band edges over many further k-points): 14 s on 16 vCPUs (AMD EPYC).", "Together these used 8.0 vCPU-minutes.", "Of these, the runs added for a study of the band edges with spin–orbit coupling (methods run: r²SCAN+SOC) used 3.7 vCPU-minutes.", "A calculation may also rest on runs that weren't added for it."]}}